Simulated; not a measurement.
{"formula": "SrCoGe3", "space_group": "I4mm", "property": "relaxed structure and formation energy", "method": {"name": "r²SCAN", "program": "dft", "known_error": "On alloys and other crystals with few anions or none in our tests, it missed measured formation enthalpies by 0.05 eV per atom and volumes by 1.5% on average. Its competing phases and elements may have used one too. Put on one zero, their energies agreed within 0.13 meV per atom in nine of ten, but about one magnetic run in fifty ended in another state."}, "notes": ["A learned potential took the relaxation's first steps, and DFT finished it. No distortion of lower symmetry was looked for, except any that an order of spins or orbitals brings, so the crystal may be unstable against one.", "The hull is built from a list of measured and predicted phases of these elements, in the same method. Most of those were relaxed by a learned potential and then loosely by DFT, which in a few left the potential's cell as it was.", "In our tests the cohesive energies of 22 transition metals missed by 0.4 eV per atom on average, and a compound carries its elements' errors in proportion.", "The states at the Fermi level are averaged over about 0.1 eV.", "A label such as Ge1 counts that element's sites, in the structure's order.", "The formation energy is relative to fcc Sr (ferromagnetic in r²SCAN, unlike the real metal; the moments lower that metal by about 8 meV per Sr atom), ferromagnetic fcc Co (lower in r²SCAN than its usual form) and diamond Ge.", "Our list of phases has no other structure of this formula, so none was compared.", "r²SCAN puts the magnetic metals Cr, Fe and Co too low in energy beside many of their compounds, so one that has been made can seem unstable, most of all where that element is among its competing phases. In our tests, the formation energies of CoSb, Co₂P, Zr₂Co, HfCo₂, FeGe, FeSi and Cr₃Si lay about 0.1 to 0.2 eV per atom above measured ones, but those of Pt's alloys with Cr or Fe (CrPt₃, FePt, FePt₃ and Fe₃Pt) lay about as far below."], "values": {"formation_energy_eV_per_atom": -0.349, "energy_above_hull_meV_per_atom": 36, "cohesive_energy_eV_per_atom": 3.98, "band_gap_eV": 0.0, "states_at_fermi_level_per_eV_per_atom": 0.38, "unenhanced_sommerfeld_coefficient_mJ_per_K2_per_mol_of_atoms": 0.9, "density_g_per_cm3": 6.45, "volume_Å3_per_atom": 18.76, "magnetic_order": "none", "dimensions_of_bonding": 3, "is_polar": true, "nearest_neighbours_Å": {"Co–Ge": 2.29, "Sr–Ge": 3.17}, "neighbours": {"Sr": "12 Ge (4 at 3.17 and 8 at 3.30 Å) and 5 Co (1 at 3.41 and 4 at 3.44 Å)", "Co": "5 Ge (1 at 2.29 and 4 at 2.37 Å) and 5 Sr (1 at 3.41 and 4 at 3.44 Å)", "Ge1": "1 Co at 2.29 Å, 4 Ge at 2.78 Å and 4 Sr at 3.17 Å", "Ge2": "2 Co at 2.37 Å (133° apart), 6 Ge (2 at 2.78 and 4 at 3.08 Å) and 4 Sr at 3.30 Å"}, "lowest_mixture_of_other_formulas": [{"formula": "SrGe2", "space_group": "P-3m1", "share_of_atoms": 0.6, "formation_energy_eV_per_atom": -0.572, "structure_is_from": "the Materials Project"}, {"formula": "CoGe", "space_group": "Pnma", "share_of_atoms": 0.4, "formation_energy_eV_per_atom": -0.104, "structure_is_by_analogy": true}], "energy_above_that_mixture_meV_per_atom": 36}, "structure": {"cell": {"a": 4.353, "c": 9.904}, "sites": [["Sr", "2a", 0, 0, 0], ["Co", "2a", 0, 0, 0.3445], ["Ge", "2a", 0, 0, 0.5761], ["Ge", "4b", 0, 0.5, 0.2501]], "relaxed_in": "r²SCAN", "before_relaxation": {"source": "a calculated one, made by putting other elements into a structure from the Materials Project or the Crystallography Open Database and relaxing it with the learned potential PET-OMat", "space_group": "I4mm", "cell": {"a": 4.377, "c": 10.076}, "sites": [["Sr", "2a", 0, 0, 0], ["Co", "2a", 0, 0, 0.3433], ["Ge", "2a", 0, 0, 0.573], ["Ge", "4b", 0, 0.5, 0.2483]]}}, "notes_on_the_results": {"notes": ["The relaxed crystal is itself among the listed phases, one built by analogy with a form of SrIrGe₃.", "No lower state came from starting with parallel or opposed spins."]}, "run_times": {"relaxation_and_ground_state": ["The learned potential PET-OMat, first guess at the structure, which DFT may not use (5 atoms): 7 s on 4 vCPUs (Intel Xeon).", "r²SCAN single point, 12 runs: from 6 s (5 atoms, 400 k-points, light settings) to 45 s (10 atoms, 256 k-points, spin-polarised, light settings) on 4 vCPUs, summing to 3.2 min.", "r²SCAN relaxation (5 atoms, 400 k-points, 5 steps): 18 s on 4 vCPUs (Intel Xeon Platinum 8259CL).", "r²SCAN single point with band energies (5 atoms, 512 k-points, bands at 199 k-points): 18 s on 4 vCPUs (AMD EPYC).", "Together these used 16 vCPU-minutes."]}}